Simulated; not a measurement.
{"formula": "KCu7CdO2(SeO3)2Cl9", "space_group": "P6_3/mmc", "property": "a calculation that gave no result", "of": {"calculation": "magnetocrystalline anisotropy", "settings": {"functional": "r2SCAN", "self-consistent": false}}, "method": {"name": "magnetocrystalline anisotropy, for the crystal as relaxed in r²SCAN+U (U = 3 eV on Cu)", "program": "dft"}, "notes": ["The remaining notes are on the crystal's structure and ground state.", "In our tests on five chlorides and bromides, the gap in r²SCAN with a U was up to 1.5 eV too narrow.", "r²SCAN+U can choose the wrong magnetic order, or give one to a crystal that really has none."], "caution": "The crystal's structure or ground state is in some doubt; see the notes after the results.", "structure": {"cell": {"a": 8.792, "c": 15.595}, "sites": [["K", "2b", 0, 0, 0.25], ["Cu", "2c", "1/3", "2/3", 0.25], ["Cu", "12k", 0.4525, 0.905, 0.0913], ["Cd", "2a", 0, 0, 0], ["O", "4f", "1/3", "2/3", 0.1267], ["O", "12k", 0.4311, 0.8622, 0.5456], ["Se", "4f", "1/3", "2/3", 0.5988], ["Cl", "6h", 0.4927, 0.9854, 0.25], ["Cl", "12k", 0.1395, 0.279, 0.0997]], "relaxed_in": "r²SCAN+U (U = 3 eV on Cu)", "starting_structure": "a measured one from the Crystallography Open Database"}, "ground_state": {"method": "r²SCAN+U", "program": "dft", "energy_above_hull_meV_per_atom": 5, "magnetic_order": "antiferromagnetic"}, "notes_on_the_results": {"notes": ["The anisotropy is not settled, since second variation couldn't be solved, and self-consistent runs alone aren't made for an order of so low a symmetry. The finest k-mesh has 18 points, with a smearing of 0.05 eV.", "The remaining notes are on the crystal's structure and ground state.", "In its magnetic order, a distortion strains the crystal by up to 0.3% and shifts atoms by up to 0.03 Å, which is averaged out in the structure that is given."]}, "run_times": {"this_calculation": ["r²SCAN single point with force-theorem magnetic anisotropy, stopped by an error (56 atoms, 16 k-points, spin-polarised): 14 min on 16 vCPUs (Intel Xeon).", "r²SCAN single point, 2 runs (56 atoms, spin-polarised): 2.7 min (16 k-points) and 4.2 min (18 k-points) on 16 vCPUs (Intel Xeon).", "pymatgen, Ewald sums of magnetic dipoles: 1 s on 4 vCPUs (AMD EPYC).", "Together these used 5.5 vCPU-hours."]}}